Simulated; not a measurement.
{"material": "amorphous SiO₂/largely crystalline HfO₂ with an oxide layer of 50% B and 50% Bi", "family": "dipole layers between amorphous silica and largely crystalline hafnia", "design": {"dopant": "Bi", "codopant": "B", "share": 50}, "added_cations_1e14_per_cm2": {"B": 3.63, "Bi": 3.63}, "method": "Learned potentials made this structure. NEP89 quenched the two films, and PET-MAD relaxed them, and then, with every mass set to 25 u, melted the middle of the stack at 5000 K, held it at 3200 K for 4.5 ps, cooled it to 1400 K in 9 ps and then to 100 K, and relaxed it. r²SCAN at 500 eV (PAW, Γ point, dipole correction) then relaxed it for up to 12 steps, towards 0.12 eV/Å. Atoms tagged 0 stayed where the potentials put them, and those tagged 2 moved as one body. The undoped stacks' and crystalline oxides' values were calculated beforehand in the DFT code, with the same PAW files. A threshold shift is the vacuum step of a blank, which is the same stack with a layer of HfO₂, less this stack's.", "check_against_measurements": "This method missed its check: for six elements, differences between mean shifts were 0.32 V off, where 0.25 was allowed and predicting no change gives 0.44. That supports a large change's direction, and not its size. The other quantities are unchecked. No measured shift was compared for B. No measured shift was compared for Bi.", "limits": "There is no silicon channel, gate metal or fixed charge, and the layer was put at the interface by hand. The potentials have no explicit long-range electrostatics. PET-MAD's energies favour large dipoles more than r²SCAN's do, so it probably exaggerates differences between layers. The slab's free faces can set its gap. The melt's height is fixed by an assumed volume for each oxide, which the added thickness mostly repeats.", "note": "This is one small glass. Its step scatters from glass to glass by 0.6 to 1.2 V, depending on the layer, so only the mean of many is a prediction. A state's shares are as the DFT code divides it among the atoms, and another division would give other shares.", "zero_of_the_shifts": "The blank only adds HfO₂ to HfO₂, which should shift nothing, yet its vacuum step lies 0.26 ± 0.05 V from that of the stack with no layer, for an unknown cause. So the zero of these shifts is unsure by about that much, and those from the blank were mostly more negative than the measured ones.", "threshold_shift_of_all_cells_V": {"mean": -0.601, "standard_error": 0.066, "cells": 128, "mean_from_the_stack_with_no_layer": -0.336}, "r2SCAN": {"vacuum_step_hafnia_less_silica_eV": -0.739, "slab_gap_eV": 3.924, "highest_filled_state_shares": {"Si": 0.01, "O": 0.95, "Hf": 0.05, "B": 0.0, "Bi": 0.0}, "lowest_empty_state_shares": {"Si": 0.01, "O": 0.46, "Hf": 0.08, "B": 0.02, "Bi": 0.44}, "threshold_shift_V": -1.174, "largest_force_left_eV_per_angstrom": 0.106, "dopants": {"B": {"effective_coordination_number": 2.97, "oxygen_bond_angstrom": 1.375, "share_of_its_oxygens_on_Si": 0.08, "share_of_its_oxygens_on_Hf": 0.67}, "Bi": {"effective_coordination_number": 3.6, "oxygen_bond_angstrom": 2.203, "share_of_its_oxygens_on_Si": 0.23, "share_of_its_oxygens_on_Hf": 0.69}}, "Si_O_Si_bridges": 43, "oxygens_on_one_Si": 11, "O_O_bonds": 0}, "structure_from_the_learned_potentials": {"cell_angstrom": [10.5, 10.5, 29.0], "elements": "Si Si O O O O Si Si O Si Si Si O O Si O O O O O Si Si Si O Si Si O O Si Si O Si O O O O O Si Si O O O O O O O O O O O Si O Si O O O Si O O O Si O O O O O O O O Si Si O O O O O O O O Hf Hf O Hf Hf O O Hf O O Hf Hf O O O Hf O O O O O O O Hf O O Hf Hf Hf Hf O O Hf Hf O O O Hf Hf O O O O O O Hf O O Hf Hf O O O O Hf O O Hf O O O Hf O Hf O O O B O Bi B Bi Bi O O O O Bi O O B O O O B", "tags": "01010001011101111101010101100000111011110001101110110101101000011001101012222211222222211221121212121111111222211221222111212212121221111122111111111111111111111111", "positions_angstrom": [[0.085, 1.847, 6.254], [1.038, 8.148, 9.27], [5.733, 1.923, 8.917], [1.663, 2.588, 11.373], [9.48, 2.924, 5.623], [9.494, 8.159, 6.194], [8.336, 3.964, 6.25], [0.255, 9.399, 11.849], [6.788, 7.422, 5.964], [3.28, 2.804, 11.171], [6.037, 1.724, 10.598], [2.419, 8.575, 13.479], [6.843, 3.628, 5.675], [3.833, 6.274, 11.281], [4.469, 7.779, 11.276], [5.936, 8.636, 15.618], [5.168, 0.728, 15.234], [9.655, 0.093, 11.555], [8.656, 5.58, 6.145], [6.895, 0.356, 10.912], [0.212, 9.227, 6.545], [0.233, 3.472, 11.383], [4.4, 2.756, 8.522], [8.562, 1.196, 15.172], [8.275, 7.118, 6.626], [8.744, 7.579, 9.663], [1.236, 9.083, 10.58], [4.267, 8.167, 5.183], [3.259, 9.254, 5.933], [3.869, 7.798, 8.301], [1.657, 8.867, 5.822], [5.261, 3.991, 5.936], [7.5, 2.977, 14.023], [7.953, 6.685, 10.725], [9.94, 8.066, 12.223], [4.216, 2.88, 5.311], [5.952, 7.712, 11.966], [8.042, 3.374, 12.534], [7.127, 6.421, 12.101], [3.528, 3.421, 9.699], [1.594, 2.156, 5.705], [10.28, 0.24, 6.058], [2.362, 7.375, 8.729], [4.628, 8.163, 9.705], [1.262, 9.692, 13.087], [8.092, 7.309, 8.246], [8.633, 1.42, 9.414], [4.493, 1.665, 11.246], [6.981, 2.848, 11.368], [3.715, 9.208, 7.503], [6.783, 6.148, 19.368], [8.533, 9.179, 9.807], [5.203, 6.975, 5.862], [8.364, 5.002, 12.517], [8.313, 3.641, 7.83], [0.537, 4.926, 12.066], [8.466, 0.158, 10.416], [0.012, 2.103, 7.856], [10.313, 7.129, 9.592], [4.516, 6.73, 7.302], [3.172, 1.799, 5.982], [5.078, 5.465, 5.236], [3.427, 1.845, 7.593], [9.547, 2.762, 12.277], [10.07, 3.603, 9.895], [3.462, 0.288, 5.426], [4.916, 3.97, 7.548], [3.054, 9.022, 14.876], [3.545, 8.661, 12.271], [9.313, 2.744, 8.724], [4.493, 5.29, 12.382], [0.502, 9.185, 8.164], [1.192, 2.624, 19.819], [4.307, 4.222, 22.004], [1.83, 2.466, 23.762], [4.639, 5.971, 23.816], [9.889, 2.464, 23.817], [1.83, 5.969, 23.763], [3.099, 1.284, 16.164], [9.765, 5.656, 16.821], [3.196, 9.468, 22.289], [7.079, 9.47, 23.761], [5.784, 7.717, 23.391], [0.533, 4.214, 23.392], [4.307, 0.719, 22.005], [1.779, 7.719, 21.804], [0.532, 7.715, 23.391], [4.256, 5.796, 13.89], [6.395, 2.215, 19.527], [0.535, 0.715, 23.392], [8.447, 9.467, 22.289], [8.975, 2.388, 20.235], [5.452, 5.849, 20.206], [9.559, 0.716, 22.004], [2.82, 1.895, 18.192], [7.029, 7.715, 21.804], [1.658, 7.091, 13.56], [1.83, 9.467, 23.762], [1.393, 0.569, 18.37], [7.081, 5.97, 23.764], [9.646, 4.182, 18.091], [3.698, 9.517, 20.247], [8.134, 2.905, 18.487], [9.383, 1.322, 18.064], [4.406, 0.528, 18.137], [9.926, 7.609, 19.71], [1.274, 4.63, 19.657], [3.196, 5.971, 22.289], [5.782, 0.718, 23.392], [4.638, 9.468, 23.816], [7.077, 2.467, 23.761], [2.937, 7.876, 19.365], [7.512, 7.824, 16.703], [9.89, 5.965, 23.814], [1.779, 4.218, 21.806], [0.109, 5.942, 20.386], [8.446, 2.465, 22.29], [8.446, 5.966, 22.289], [4.636, 2.471, 23.817], [6.645, 9.795, 19.52], [1.262, 5.935, 17.763], [4.546, 3.596, 17.971], [9.557, 4.214, 22.005], [2.02, 3.786, 17.722], [3.196, 2.47, 22.289], [7.029, 0.717, 21.805], [3.067, 5.422, 16.272], [5.781, 4.219, 23.393], [9.958, 6.297, 13.113], [7.026, 4.219, 21.806], [2.882, 5.84, 20.032], [1.779, 0.72, 21.804], [9.557, 7.717, 22.002], [4.197, 9.718, 16.325], [7.828, 7.133, 13.422], [9.393, 7.378, 17.766], [5.19, 0.523, 19.953], [3.791, 2.331, 20.126], [4.308, 7.72, 22.003], [9.889, 9.465, 23.816], [0.036, 1.074, 19.79], [1.104, 8.486, 19.245], [5.24, 3.859, 19.826], [3.68, 8.305, 17.645], [7.938, 5.982, 16.133], [4.383, 3.019, 15.096], [7.802, 2.325, 15.227], [6.468, 7.258, 18.26], [5.459, 4.407, 16.247], [7.887, 9.708, 19.064], [2.303, 5.055, 14.305], [7.102, 9.195, 13.864], [8.19, 6.372, 20.108], [6.915, 4.628, 18.659], [8.104, 9.632, 17.702], [8.965, 9.567, 19.976], [9.769, 10.482, 16.413], [6.054, 5.183, 12.079], [3.689, 3.883, 12.304], [2.177, 5.055, 17.223], [8.661, 8.888, 15.254], [10.466, 5.59, 14.931], [7.341, 2.861, 16.423], [4.244, 1.701, 15.455]]}, "structure_after_r2SCAN": {"cell_angstrom": [10.5, 10.5, 29.0], "elements": "Si Si O O O O Si Si O Si Si Si O O Si O O O O O Si Si Si O Si Si O O Si Si O Si O O O O O Si Si O O O O O O O O O O O Si O Si O O O Si O O O Si O O O O O O O O Si Si O O O O O O O O Hf Hf O Hf Hf O O Hf O O Hf Hf O O O Hf O O O O O O O Hf O O Hf Hf Hf Hf O O Hf Hf O O O Hf Hf O O O O O O Hf O O Hf Hf O O O O Hf O O Hf O O O Hf O Hf O O O B O Bi B Bi Bi O O O O Bi O O B O O O B", "tags": "01010001011101111101010101100000111011110001101110110101101000011001101012222211222222211221121212121111111222211221222111212212121221111122111111111111111111111111", "positions_angstrom": [[0.085, 1.847, 6.254], [1.033, 8.14, 9.264], [5.733, 1.923, 8.917], [1.643, 2.554, 11.354], [9.48, 2.924, 5.623], [9.494, 8.159, 6.194], [8.336, 3.964, 6.25], [0.223, 9.39, 11.831], [6.788, 7.422, 5.964], [3.261, 2.769, 11.154], [6.023, 1.704, 10.584], [2.371, 8.54, 13.431], [6.843, 3.628, 5.675], [3.799, 6.264, 11.241], [4.44, 7.765, 11.257], [5.913, 8.566, 15.538], [5.1, 0.623, 15.066], [9.637, 0.093, 11.538], [8.656, 5.58, 6.145], [6.884, 0.34, 10.89], [0.212, 9.227, 6.545], [0.22, 3.443, 11.373], [4.4, 2.756, 8.522], [8.389, 1.02, 15.043], [8.275, 7.118, 6.626], [8.744, 7.57, 9.664], [1.217, 9.077, 10.571], [4.267, 8.167, 5.183], [3.259, 9.254, 5.933], [3.869, 7.798, 8.301], [1.657, 8.867, 5.822], [5.261, 3.991, 5.936], [7.453, 2.921, 13.963], [7.95, 6.662, 10.709], [9.89, 8.061, 12.174], [4.216, 2.88, 5.311], [5.923, 7.688, 11.935], [8.026, 3.334, 12.497], [7.091, 6.392, 12.065], [3.519, 3.407, 9.692], [1.594, 2.156, 5.705], [10.28, 0.24, 6.058], [2.362, 7.375, 8.729], [4.625, 8.168, 9.694], [1.223, 9.677, 13.072], [8.092, 7.309, 8.246], [8.628, 1.412, 9.395], [4.48, 1.638, 11.232], [6.969, 2.828, 11.331], [3.715, 9.208, 7.503], [6.702, 6.023, 19.239], [8.532, 9.17, 9.796], [5.203, 6.975, 5.862], [8.33, 4.957, 12.479], [8.313, 3.641, 7.83], [0.51, 4.899, 12.042], [8.455, 0.152, 10.397], [0.012, 2.103, 7.856], [10.312, 7.115, 9.575], [4.516, 6.73, 7.302], [3.172, 1.799, 5.982], [5.078, 5.465, 5.236], [3.427, 1.845, 7.593], [9.535, 2.723, 12.261], [10.057, 3.599, 9.891], [3.462, 0.288, 5.426], [4.916, 3.97, 7.548], [3.001, 8.941, 14.835], [3.508, 8.65, 12.237], [9.313, 2.744, 8.724], [4.466, 5.271, 12.332], [0.502, 9.185, 8.164], [1.106, 2.47, 19.681], [4.207, 4.07, 21.866], [1.73, 2.314, 23.623], [4.54, 5.819, 23.677], [9.789, 2.312, 23.678], [1.731, 5.817, 23.624], [3.048, 1.175, 16.046], [9.712, 5.51, 16.728], [3.097, 9.316, 22.15], [6.979, 9.318, 23.622], [5.684, 7.565, 23.252], [0.433, 4.061, 23.253], [4.207, 0.567, 21.866], [1.679, 7.567, 21.665], [0.432, 7.563, 23.252], [4.227, 5.772, 13.84], [6.299, 2.097, 19.419], [0.435, 0.562, 23.253], [8.348, 9.315, 22.15], [8.894, 2.237, 20.105], [5.373, 5.732, 20.082], [9.459, 0.564, 21.865], [2.729, 1.772, 18.061], [6.93, 7.563, 21.665], [1.611, 7.064, 13.488], [1.73, 9.314, 23.623], [1.296, 0.441, 18.211], [6.981, 5.818, 23.625], [9.572, 4.035, 17.994], [3.619, 9.36, 20.108], [8.033, 2.764, 18.378], [9.29, 1.204, 17.929], [4.332, 0.409, 18.02], [9.847, 7.472, 19.604], [1.167, 4.481, 19.544], [3.096, 5.819, 22.151], [5.682, 0.565, 23.253], [4.539, 9.315, 23.677], [6.977, 2.314, 23.622], [2.845, 7.728, 19.23], [7.486, 7.671, 16.576], [9.79, 5.813, 23.675], [1.679, 4.066, 21.667], [0.034, 5.806, 20.273], [8.346, 2.312, 22.151], [8.347, 5.814, 22.15], [4.537, 2.319, 23.678], [6.569, 9.689, 19.35], [1.198, 5.82, 17.656], [4.457, 3.449, 17.842], [9.457, 4.061, 21.866], [1.929, 3.66, 17.582], [3.097, 2.318, 22.15], [6.929, 0.565, 21.666], [3.028, 5.319, 16.198], [5.682, 4.067, 23.254], [9.908, 6.278, 13.061], [6.927, 4.067, 21.667], [2.805, 5.669, 19.888], [1.68, 0.568, 21.666], [9.458, 7.564, 21.863], [4.17, 9.623, 16.255], [7.784, 7.089, 13.387], [9.338, 7.224, 17.658], [5.112, 0.391, 19.836], [3.703, 2.187, 19.998], [4.208, 7.567, 21.864], [9.789, 9.313, 23.677], [-0.052, 0.928, 19.656], [1.018, 8.362, 19.129], [5.132, 3.746, 19.701], [3.611, 8.18, 17.534], [7.891, 5.82, 16.023], [4.304, 2.916, 14.958], [7.69, 2.19, 15.132], [6.42, 7.141, 18.128], [5.389, 4.277, 16.136], [7.82, 9.572, 18.923], [2.26, 5.023, 14.226], [7.083, 9.186, 13.812], [8.11, 6.227, 19.979], [6.819, 4.5, 18.532], [8.08, 9.487, 17.571], [8.874, 9.426, 19.86], [9.713, 10.38, 16.277], [6.019, 5.162, 12.004], [3.666, 3.865, 12.261], [2.119, 4.94, 17.126], [8.666, 8.745, 15.156], [10.445, 5.531, 14.846], [7.229, 2.709, 16.331], [4.178, 1.593, 15.312]]}, "run_times": ["melt and quench of 2 cells with the learned potential PET-MAD, 64 runs (164 atoms): 2,165 to 8,249 s each on 4 vCPUs (AMD EPYC, Intel Xeon).", "r²SCAN relaxation, 128 runs (164 atoms): 113 to 926 s each on 16 vCPUs (AMD EPYC, Intel Xeon).", "HSE06 single point, 4 runs (164 atoms): 850 to 1,168 s each on 16 vCPUs (Intel Xeon)."]}